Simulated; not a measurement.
{"material": "Al₀.₅Ga₀.₅N/In₀.₁₈₇₅Al₀.₇₅Ga₀.₀₆₂₅N on GaN(0001)", "family": "junctions of wurtzite nitrides and oxides", "design": {"substrate": "GaN", "face": "0001", "first": "Al0.5Ga0.5N", "second": "In0.1875Al0.75Ga0.0625N"}, "junction": "Al₀.₅Ga₀.₅N/In₀.₁₈₇₅Al₀.₇₅Ga₀.₀₆₂₅N on GaN(0001)", "substrate": "GaN", "face": "0001", "method": "VASP. Each layer is strained to the substrate's lattice and relaxed in r²SCAN+rVV10. Its band edges are HSE06's, plus the shift that spin–orbit coupling gives the valence edge in r²SCAN. A superlattice of the two, relaxed in r²SCAN, lines them up. An alloy's conduction edge is the centre of its lowest unfolded valley.", "check_against_measurements": {"summary": "Against ten measured wurtzite junctions, all with GaN or ZnO as one side, changes in the barrier for holes were worse than predicting none. That comes from ScAlN on GaN, which missed a second-hand value (Jin et al., 2020, as quoted by Lonergan et al., 2026) by 0.79 eV. Our DFT code gives the same barrier within 0.01, and the cause is unchecked. Scandium was left out of these rules after that was seen. The other nine missed by 0.07 on average, where their measured barriers average only 0.11 and none is over 0.25, so they miss the bar too. Of four barriers for electrons, two came out at about half the measured value, and one at over twice it. Larger barriers are unchecked, and the gaps weren't scored.", "properties": {"barrier for electrons": {"bar": "missed, with only four measured junctions against the six needed, which were 0.18 eV off on barriers that average 0.33", "least_change_taken_as_resolved": "0.35 eV"}, "barrier for holes": {"bar": "missed, with an error in a change of 0.25 eV, or 0.09 without one junction with scandium, where predicting no change has 0.17 and the bar is half of that", "least_change_taken_as_resolved": "0.35 eV"}}, "failed": {"barrier for holes, counting one junction with scandium, which was then left out of the family": "an error in a change of 0.25 eV, against a bar of 0.09 and 0.17 for predicting no change"}}, "limits": "The atoms are at rest and the interfaces abrupt. Each layer is taken as coherent and uniform, whether or not it could be grown so. This method's gaps are mostly too small, by up to about 0.3 eV in cubic III–V compounds, 0.5 in cubic II–VI ones and 0.9 in ZnO, so it can close a narrow gap that is really open. On this polar face the layers' polarisation gives them fields. The barriers are the steps at the interfaces, without those. An alloy's small cell can split its top valence bands without any strain, which lifts its valence edge. The small cell also mixes the valleys, so the conduction edge can lie 0.3 eV above the cell's lowest level, and is then uncertain by about 0.1. The line-up is the mean over two cuts of the alloy's cell, of which the first is shown.", "definition": "A barrier is the step in energy that a carrier meets in passing from the first layer into the second, as the mean of the superlattice's two interfaces. For electrons it is the second layer's conduction edge less the first's, and for holes the first layer's valence edge less the second's.", "barriers_eV": {"HSE06": {"electrons": -0.23, "holes": 0.047}, "HSE06 with spin–orbit coupling": {"electrons": -0.23, "holes": 0.046}}, "alignment_as_calculated": "of type II, with electrons in the second layer and holes in the first, whose edges lie 3.89 eV apart, though its smaller barrier is near enough to zero for the method's error to change the type", "fields_along_0001_in_the_superlattices_layers_MV_per_cm": [0.7, -0.5], "first_layer": {"material": "Al0.5Ga0.5N", "cell": "one special quasirandom structure of 32 atoms", "unstrained_a_by_Vegards_law_A": 3.142, "mean_strain_in_plane_percent": 1.27, "strain_along_growth_axis_percent": -0.5, "mean_tensile_stress_in_plane_GPa": 6.0, "mean_bond_lengths_A": {"Al–N": 1.906, "Ga–N": 1.957}, "band_gap_eV": {"HSE06": 4.12, "HSE06 with spin–orbit coupling": 4.121}, "HSE06_valleys_above_conduction_edge_eV": {"Γ": [0.0], "U": [1.61, 1.62, 1.62], "K": [2.23], "M": [2.25, 2.27, 2.3]}, "r2SCAN_splitting_of_top_two_valence_bands_by_strain_and_the_cells_low_symmetry_eV": 0.084, "structure_before_relaxing": {"cell_A": [[6.364, 0.0, 0.0], [-3.182, 5.511, 0.0], [0.0, 0.0, 10.075]], "symbols": ["Al", "N", "Al", "N", "Ga", "N", "Ga", "N", "Al", "N", "Al", "N", "Ga", "N", "Ga", "N", "Al", "N", "Ga", "N", "Al", "N", "Ga", "N", "Ga", "N", "Al", "N", "Ga", "N", "Al", "N"], "positions_A": [[0.0, 1.837, 1.259], [0.0, 1.837, 3.149], [1.591, 0.919, 3.778], [1.591, 0.919, 0.63], [0.0, 1.837, 6.297], [0.0, 1.837, 8.186], [1.591, 0.919, 8.816], [1.591, 0.919, 5.667], [-1.591, 4.593, 1.259], [-1.591, 4.593, 3.149], [0.0, 3.674, 3.778], [0.0, 3.674, 0.63], [-1.591, 4.593, 6.297], [-1.591, 4.593, 8.186], [0.0, 3.674, 8.816], [0.0, 3.674, 5.667], [3.182, 1.837, 1.259], [3.182, 1.837, 3.149], [4.773, 0.919, 3.778], [4.773, 0.919, 0.63], [3.182, 1.837, 6.297], [3.182, 1.837, 8.186], [4.773, 0.919, 8.816], [4.773, 0.919, 5.667], [1.591, 4.593, 1.259], [1.591, 4.593, 3.149], [3.182, 3.674, 3.778], [3.182, 3.674, 0.63], [1.591, 4.593, 6.297], [1.591, 4.593, 8.186], [3.182, 3.674, 8.816], [3.182, 3.674, 5.667]]}, "structure_after_relaxing": {"cell_A": [[6.364, 0.0, 0.0], [-3.182, 5.511, 0.0], [0.0, 0.0, 10.101]], "symbols": ["Al", "N", "Al", "N", "Ga", "N", "Ga", "N", "Al", "N", "Al", "N", "Ga", "N", "Ga", "N", "Al", "N", "Ga", "N", "Al", "N", "Ga", "N", "Ga", "N", "Al", "N", "Ga", "N", "Al", "N"], "positions_A": [[0.003, 1.836, 1.266], [0.034, 1.854, 3.161], [1.595, 0.919, 3.743], [1.593, 0.917, 0.713], [0.009, 1.838, 6.275], [0.005, 1.837, 8.224], [1.597, 0.92, 8.846], [1.63, 0.937, 5.647], [-1.597, 4.591, 1.264], [-1.597, 4.592, 3.171], [-0.006, 3.673, 3.743], [-0.037, 3.654, 0.701], [-1.593, 4.594, 6.276], [-1.627, 4.577, 8.237], [-0.005, 3.676, 8.846], [-0.002, 3.676, 5.636], [3.18, 1.844, 1.257], [3.146, 1.862, 3.148], [4.768, 0.926, 3.761], [4.771, 0.96, 0.695], [3.174, 1.842, 6.285], [3.175, 1.879, 8.19], [4.765, 0.925, 8.831], [4.736, 0.938, 5.715], [1.6, 4.587, 1.256], [1.596, 4.553, 3.208], [3.188, 3.669, 3.759], [3.223, 3.651, 0.635], [1.595, 4.584, 6.285], [1.625, 4.571, 8.251], [3.185, 3.668, 8.833], [3.185, 3.631, 5.653]]}}, "second_layer": {"material": "In0.1875Al0.75Ga0.0625N", "cell": "one special quasirandom structure of 32 atoms", "unstrained_a_by_Vegards_law_A": 3.189, "mean_strain_in_plane_percent": -0.22, "strain_along_growth_axis_percent": 0.33, "mean_tensile_stress_in_plane_GPa": -0.8, "mean_bond_lengths_A": {"Al–N": 1.906, "Ga–N": 1.959, "In–N": 2.098}, "band_gap_eV": {"HSE06": 3.938, "HSE06 with spin–orbit coupling": 3.937}, "HSE06_valleys_above_conduction_edge_eV": {"Γ": [0.0], "U": [1.71, 1.7, 1.7], "K": [2.13], "M": [2.57, 2.52, 2.54]}, "r2SCAN_splitting_of_top_two_valence_bands_by_strain_and_the_cells_low_symmetry_eV": 0.106, "structure_before_relaxing": {"cell_A": [[6.364, 0.0, 0.0], [-3.182, 5.511, 0.0], [0.0, 0.0, 10.26]], "symbols": ["In", "N", "Al", "N", "Al", "N", "Al", "N", "Al", "N", "In", "N", "Al", "N", "Al", "N", "Al", "N", "Al", "N", "Ga", "N", "Al", "N", "Al", "N", "Al", "N", "In", "N", "Al", "N"], "positions_A": [[0.0, 1.837, 1.282], [0.0, 1.837, 3.206], [1.591, 0.919, 3.847], [1.591, 0.919, 0.641], [0.0, 1.837, 6.412], [0.0, 1.837, 8.336], [1.591, 0.919, 8.977], [1.591, 0.919, 5.771], [-1.591, 4.593, 1.282], [-1.591, 4.593, 3.206], [0.0, 3.674, 3.847], [0.0, 3.674, 0.641], [-1.591, 4.593, 6.412], [-1.591, 4.593, 8.336], [0.0, 3.674, 8.977], [0.0, 3.674, 5.771], [3.182, 1.837, 1.282], [3.182, 1.837, 3.206], [4.773, 0.919, 3.847], [4.773, 0.919, 0.641], [3.182, 1.837, 6.412], [3.182, 1.837, 8.336], [4.773, 0.919, 8.977], [4.773, 0.919, 5.771], [1.591, 4.593, 1.282], [1.591, 4.593, 3.206], [3.182, 3.674, 3.847], [3.182, 3.674, 0.641], [1.591, 4.593, 6.412], [1.591, 4.593, 8.336], [3.182, 3.674, 8.977], [3.182, 3.674, 5.771]]}, "structure_after_relaxing": {"cell_A": [[6.364, 0.0, 0.0], [-3.182, 5.511, 0.0], [0.0, 0.0, 10.279]], "symbols": ["In", "N", "Al", "N", "Al", "N", "Al", "N", "Al", "N", "In", "N", "Al", "N", "Al", "N", "Al", "N", "Al", "N", "Ga", "N", "Al", "N", "Al", "N", "Al", "N", "In", "N", "Al", "N"], "positions_A": [[0.015, 1.818, 1.251], [0.013, 1.699, 3.35], [1.595, 0.903, 3.872], [1.729, 0.851, 0.544], [-0.01, 1.814, 6.457], [-0.013, 1.816, 8.401], [1.604, 0.905, 8.948], [1.566, 0.882, 5.813], [-1.597, 4.618, 1.223], [-1.71, 4.692, 3.11], [-0.017, 3.71, 3.872], [-0.016, 3.814, 0.608], [-1.609, 4.581, 6.462], [-1.627, 4.584, 8.373], [-0.027, 3.681, 8.988], [-0.115, 3.603, 5.988], [3.173, 1.821, 1.263], [3.17, 1.829, 3.202], [4.768, 0.925, 3.827], [4.636, 0.869, 0.6], [3.196, 1.85, 6.4], [3.181, 1.85, 8.379], [4.745, 0.922, 9.012], [4.804, 1.034, 5.719], [1.589, 4.612, 1.214], [1.708, 4.675, 3.134], [3.199, 3.687, 3.752], [3.189, 3.658, 0.672], [1.649, 4.594, 6.471], [1.601, 4.584, 8.583], [3.19, 3.658, 9.047], [3.331, 3.643, 5.655]]}}, "superlattice_before_relaxing": {"cell_A": [[6.364, 0.0, 0.0], [-3.182, 5.511, 0.0], [0.0, 0.0, 30.57]], "symbols": ["Al", "N", "Al", "N", "Ga", "N", "Ga", "N", "Al", "N", "Al", "N", "Ga", "N", "Ga", "N", "Al", "N", "Ga", "N", "Al", "N", "Ga", "N", "Ga", "N", "Al", "N", "Ga", "N", "Al", "N", "Al", "N", "Al", "N", "Al", "N", "Al", "N", "Al", "N", "Ga", "N", "Ga", "N", "Al", "N", "In", "N", "Al", "N", "Al", "N", "Al", "N", "Al", "N", "In", "N", "Al", "N", "Al", "N", "Al", "N", "Al", "N", "Ga", "N", "Al", "N", "Al", "N", "Al", "N", "In", "N", "Al", "N", "In", "N", "Al", "N", "Al", "N", "In", "N", "Al", "N", "Al", "N", "Al", "N", "Al", "N"], "positions_A": [[0.003, 1.836, 1.266], [0.034, 1.854, 3.161], [1.595, 0.919, 3.743], [1.593, 0.917, 0.713], [0.009, 1.838, 6.275], [0.005, 1.837, 8.224], [1.597, 0.92, 8.846], [1.63, 0.937, 5.647], [-1.597, 4.591, 1.264], [-1.597, 4.592, 3.171], [-0.006, 3.673, 3.743], [-0.037, 3.654, 0.701], [-1.593, 4.594, 6.276], [-1.627, 4.577, 8.237], [-0.005, 3.676, 8.846], [-0.002, 3.676, 5.636], [3.18, 1.844, 1.257], [3.146, 1.862, 3.148], [4.768, 0.926, 3.761], [4.771, 0.96, 0.695], [3.174, 1.842, 6.285], [3.175, 1.879, 8.19], [4.765, 0.925, 8.831], [4.736, 0.938, 5.715], [1.6, 4.587, 1.256], [1.596, 4.553, 3.208], [3.188, 3.669, 3.759], [3.223, 3.651, 0.635], [1.595, 4.584, 6.285], [1.625, 4.571, 8.251], [3.185, 3.668, 8.833], [3.185, 3.631, 5.653], [0.003, 1.836, 11.366], [0.034, 1.854, 13.262], [1.595, 0.919, 13.844], [1.593, 0.917, 10.814], [-1.597, 4.591, 11.365], [-1.597, 4.592, 13.272], [-0.006, 3.673, 13.844], [-0.037, 3.654, 10.802], [3.18, 1.844, 11.358], [3.146, 1.862, 13.249], [4.768, 0.926, 13.862], [4.771, 0.96, 10.796], [1.6, 4.587, 11.357], [1.596, 4.553, 13.309], [3.188, 3.669, 13.86], [3.223, 3.651, 10.735], [0.015, 1.818, 16.402], [0.013, 1.699, 18.501], [1.595, 0.903, 19.023], [1.729, 0.851, 15.696], [-0.01, 1.814, 21.609], [-0.013, 1.816, 23.553], [1.604, 0.905, 24.099], [1.566, 0.882, 20.964], [-1.597, 4.618, 16.374], [-1.71, 4.692, 18.261], [-0.017, 3.71, 19.024], [-0.016, 3.814, 15.76], [-1.609, 4.581, 21.613], [-1.627, 4.584, 23.524], [-0.027, 3.681, 24.14], [-0.115, 3.603, 21.139], [3.173, 1.821, 16.415], [3.17, 1.829, 18.353], [4.768, 0.925, 18.979], [4.636, 0.869, 15.752], [3.196, 1.85, 21.551], [3.181, 1.85, 23.53], [4.745, 0.922, 24.163], [4.804, 1.034, 20.87], [1.589, 4.612, 16.365], [1.708, 4.675, 18.285], [3.199, 3.687, 18.903], [3.189, 3.658, 15.823], [1.649, 4.594, 21.622], [1.601, 4.584, 23.735], [3.19, 3.658, 24.199], [3.331, 3.643, 20.806], [0.015, 1.818, 26.681], [0.013, 1.699, 28.78], [1.595, 0.903, 29.303], [1.729, 0.851, 25.975], [-1.597, 4.618, 26.653], [-1.71, 4.692, 28.541], [-0.017, 3.71, 29.303], [-0.016, 3.814, 26.039], [3.173, 1.821, 26.694], [3.17, 1.829, 28.632], [4.768, 0.925, 29.258], [4.636, 0.869, 26.031], [1.589, 4.612, 26.644], [1.708, 4.675, 28.565], [3.199, 3.687, 29.182], [3.189, 3.658, 26.103]]}, "superlattice_after_relaxing": {"cell_A": [[6.364, 0.0, 0.0], [-3.182, 5.511, 0.0], [0.0, 0.0, 30.57]], "symbols": ["Al", "N", "Al", "N", "Ga", "N", "Ga", "N", "Al", "N", "Al", "N", "Ga", "N", "Ga", "N", "Al", "N", "Ga", "N", "Al", "N", "Ga", "N", "Ga", "N", "Al", "N", "Ga", "N", "Al", "N", "Al", "N", "Al", "N", "Al", "N", "Al", "N", "Al", "N", "Ga", "N", "Ga", "N", "Al", "N", "In", "N", "Al", "N", "Al", "N", "Al", "N", "Al", "N", "In", "N", "Al", "N", "Al", "N", "Al", "N", "Al", "N", "Ga", "N", "Al", "N", "Al", "N", "Al", "N", "In", "N", "Al", "N", "In", "N", "Al", "N", "Al", "N", "In", "N", "Al", "N", "Al", "N", "Al", "N", "Al", "N"], "positions_A": [[-0.006, 1.8, 1.243], [0.026, 1.826, 3.145], [1.589, 0.913, 3.741], [1.596, 0.893, 0.64], [0.006, 1.834, 6.266], [0.005, 1.836, 8.218], [1.595, 0.918, 8.845], [1.63, 0.934, 5.642], [-1.62, 4.59, 1.278], [-1.619, 4.59, 3.175], [-0.015, 3.659, 3.71], [-0.046, 3.65, 0.837], [-1.594, 4.587, 6.265], [-1.624, 4.575, 8.229], [-0.005, 3.672, 8.844], [-0.006, 3.667, 5.613], [3.172, 1.833, 1.212], [3.138, 1.856, 3.116], [4.758, 0.92, 3.758], [4.752, 0.937, 0.621], [3.171, 1.835, 6.288], [3.176, 1.875, 8.191], [4.769, 0.924, 8.833], [4.73, 0.934, 5.71], [1.61, 4.587, 1.271], [1.6, 4.55, 3.213], [3.18, 3.657, 3.763], [3.216, 3.65, 0.573], [1.586, 4.577, 6.277], [1.623, 4.569, 8.246], [3.187, 3.667, 8.823], [3.18, 3.621, 5.654], [0.008, 1.843, 11.386], [0.041, 1.869, 13.295], [1.624, 0.918, 13.829], [1.594, 0.92, 10.819], [-1.596, 4.589, 11.362], [-1.595, 4.592, 13.266], [0.002, 3.706, 13.863], [-0.033, 3.655, 10.802], [3.185, 1.853, 11.35], [3.154, 1.882, 13.235], [4.753, 0.925, 13.852], [4.78, 0.964, 10.802], [1.608, 4.586, 11.354], [1.609, 4.554, 13.304], [3.195, 3.675, 13.882], [3.227, 3.655, 10.722], [0.028, 1.834, 16.395], [0.021, 1.706, 18.501], [1.602, 0.909, 19.02], [1.742, 0.861, 15.703], [-0.007, 1.817, 21.611], [-0.014, 1.817, 23.559], [1.601, 0.907, 24.109], [1.569, 0.885, 20.967], [-1.586, 4.627, 16.364], [-1.703, 4.696, 18.259], [-0.012, 3.716, 19.027], [0.011, 3.834, 15.759], [-1.605, 4.585, 21.618], [-1.628, 4.587, 23.532], [-0.03, 3.681, 24.144], [-0.112, 3.607, 21.146], [3.181, 1.834, 16.41], [3.178, 1.838, 18.355], [4.777, 0.933, 18.98], [4.649, 0.864, 15.788], [3.198, 1.852, 21.553], [3.178, 1.85, 23.536], [4.742, 0.924, 24.166], [4.808, 1.039, 20.875], [1.608, 4.615, 16.39], [1.72, 4.678, 18.303], [3.21, 3.691, 18.912], [3.193, 3.674, 15.802], [1.652, 4.599, 21.626], [1.598, 4.586, 23.742], [3.188, 3.659, 24.2], [3.336, 3.647, 20.816], [0.003, 1.817, 26.697], [-0.005, 1.696, 28.806], [1.591, 0.901, 29.294], [1.722, 0.851, 25.992], [-1.607, 4.614, 26.661], [-1.726, 4.683, 28.554], [-0.01, 3.721, 29.29], [-0.023, 3.812, 26.047], [3.17, 1.823, 26.699], [3.168, 1.832, 28.645], [4.755, 0.904, 29.278], [4.63, 0.87, 26.033], [1.586, 4.611, 26.637], [1.708, 4.676, 28.55], [3.176, 3.69, 29.209], [3.184, 3.656, 26.102]]}, "run_times": ["r²SCAN+rVV10 relaxation of a strained layer in VASP, 2 runs (32 atoms): 870 to 1,066 s each on 16 vCPUs (AMD EPYC, Intel Xeon).", "r²SCAN and HSE06 levels of a strained layer in VASP, 2 runs (32 atoms): 904 to 1,725 s each on 16 vCPUs (AMD EPYC, Intel Xeon).", "r²SCAN levels of a strained layer, without and with spin–orbit coupling, in VASP, 2 runs (32 atoms): 474 to 636 s each on 16 vCPUs (Intel Xeon).", "r²SCAN relaxation of the superlattice in VASP, 2 runs (96 atoms): 1,277 to 1,731 s each on 60 vCPUs (Intel Xeon)."]}